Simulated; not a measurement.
{"formula": "Zn4ZrTiO8", "space_group": "C2/m", "property": "spin–orbit splittings at the band edges", "method": {"name": "r²SCAN with spin–orbit coupling", "program": "dft", "known_error": "In our tests on 11 semiconductors with no atom heavier than tellurium, r²SCAN's split-off energies were typically 5% under the measured ones (in Carrier and Wei, arXiv:cond-mat/0403409), while its gaps are usually too narrow, and its spin splittings have had only one test against measurement (Sakano et al., arXiv:1205.3005)."}, "notes": ["The bands, and so the gap, were made self-consistent with spin–orbit coupling, with no atom moved.", "The crystal has an inversion, which with time reversal keeps every level twofold, so no band's spins are split.", "Coordinates of k are in the reciprocal axes of the conventional cell.", "The remaining notes are on the crystal's structure and ground state.", "The gap in r²SCAN is typically 20 to 30% too narrow, by our tests."], "structure": {"cell": {"a": 10.614, "b": 5.94, "c": 6.145, "beta": 125.16}, "sites": [["Zn", "4e", 0.25, 0.25, 0], ["Zn", "4i", 0.3607, 0, 0.6056], ["Zr", "2a", 0, 0, 0], ["Ti", "2c", 0, 0, 0.5], ["O", "4i", 0.226, 0, 0.7355], ["O", "4i", 0.2385, 0, 0.2164], ["O", "8j", 0.0028, 0.2282, 0.2642]], "relaxed_in": "r²SCAN", "starting_structure": "a calculated one from the Materials Project"}, "values": {"r²SCAN_gap_without_the_coupling_eV": 2.25, "r²SCAN_gap_with_the_coupling_eV": 2.25, "valence_top_at": "zone-boundary point k = (1, 0, 0)", "conduction_bottom_at": "Γ", "valence_spin_splitting_meV": 0, "valence_spin_splitting_coefficient_α_eV_Å": 0, "conduction_spin_splitting_meV": 0, "conduction_spin_splitting_coefficient_α_eV_Å": 0}, "ground_state": {"method": "r²SCAN", "program": "dft", "energy_above_hull_meV_per_atom": 76, "magnetic_order": "none"}, "notes_on_the_results": {"notes": ["Without the coupling, neither edge is a threefold level that lies clear of the other bands, so no split-off energy is given."]}, "run_times": {"this_property": ["r²SCAN+SOC single point with band energies (14 atoms, 4×4×4 k-mesh, with a search for the band edges over many further k-points): 11 s on 16 vCPUs (AMD EPYC)."]}}